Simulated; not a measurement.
{"formula": "RuIr2", "space_group": "P-3m1", "property": "relaxed structure and formation energy", "method": {"name": "r²SCAN", "program": "dft", "known_error": "On alloys and other crystals with few anions or none in our tests, it missed measured formation enthalpies by 0.05 eV per atom and volumes by 1.5% on average. Its competing phases and elements may have used any of our builds. Put on one zero, their energies agreed within 0.13 meV per atom in nine of ten, but about one magnetic run in fifty ended in another state."}, "notes": ["A learned potential took the relaxation's first steps, and DFT finished it. No distortion of lower symmetry was looked for, except any that an order of spins or orbitals brings, so the crystal may be unstable against one.", "The values with spin–orbit coupling rest on a further run, with no atom moved. All the others leave it out.", "The hull is built from a list of measured and predicted phases of these elements, in the same method. Most of those were relaxed by a learned potential and then loosely by DFT, which in a few left the potential's cell as it was.", "In our tests the cohesive energies of 22 transition metals missed by 0.4 eV per atom on average, and a compound carries its elements' errors in proportion.", "The states at the Fermi level are averaged over about 0.1 eV.", "The formation energy is relative to hcp Ru and fcc Ir.", "Our list of phases has no other structure of this formula, so none was compared."], "values": {"formation_energy_eV_per_atom": -0.022, "energy_above_hull_meV_per_atom": 23, "cohesive_energy_eV_per_atom": 6.87, "band_gap_eV": 0.0, "states_at_fermi_level_per_eV_per_atom": 0.89, "unenhanced_sommerfeld_coefficient_mJ_per_K2_per_mol_of_atoms": 2.11, "density_g_per_cm3": 19.23, "volume_Å3_per_atom": 13.97, "magnetic_order": "none", "formation_energy_with_spin_orbit_eV_per_atom": -0.028, "band_gap_with_spin_orbit_eV": 0.0, "states_at_fermi_level_with_spin_orbit_per_eV_per_atom": 0.9, "dimensions_of_bonding": 3, "is_polar": false, "nearest_neighbours_Å": {"Ru–Ir": 2.68}, "neighbours": {"Ru": "6 Ir at 2.68 Å and 6 Ru at 2.70 Å [cuboctahedron]", "Ir": "3 Ru at 2.68 Å and 9 Ir (6 at 2.70 and 3 at 2.76 Å) [cuboctahedron]"}, "lowest_mixture_of_other_formulas": [{"formula": "RuIr5", "space_group": "Cmmm", "share_of_atoms": 0.5, "formation_energy_eV_per_atom": -0.038, "structure_is_from": "Alexandria"}, {"formula": "RuIr", "space_group": "Pmma", "share_of_atoms": 0.5, "formation_energy_eV_per_atom": -0.052, "structure_is_from": "our own calculations"}], "energy_above_that_mixture_meV_per_atom": 23}, "structure": {"cell": {"a": 2.701, "c": 6.635}, "sites": [["Ru", "1a", 0, 0, 0], ["Ir", "2d", "1/3", "2/3", 0.328]], "relaxed_in": "r²SCAN", "before_relaxation": {"source": "a calculated one from the Alexandria database", "space_group": "P-3m1", "cell": {"a": 2.718, "c": 6.705}, "sites": [["Ru", "1a", 0, 0, 0], ["Ir", "2d", "1/3", "2/3", 0.3285]]}}, "notes_on_the_results": {"notes": ["The relaxed crystal is itself among the listed phases, one from Alexandria.", "No lower state came from starting with parallel or opposed spins."]}, "run_times": {"relaxation_and_ground_state": ["The learned potential PET-MAD, first guess at the structure, which DFT may not use (3 atoms): 17 s on 4 vCPUs (AMD EPYC).", "r²SCAN single point, 15 runs: from 4 s (6 atoms, 441 k-points, spin-polarised, light settings) to 23 s (6 atoms, 576 k-points, spin-polarised, light settings) on 4 vCPUs (AMD EPYC), summing to 2.3 min.", "r²SCAN relaxation (3 atoms, 1,125 k-points, 5 steps): 10 s on 4 vCPUs (AMD EPYC).", "r²SCAN relaxation (3 atoms, 4,608 k-points, 6 steps): 10 s on 16 vCPUs (AMD EPYC).", "r²SCAN single point with band energies (3 atoms, 1,125 k-points, bands at 449 k-points): 13 s on 4 vCPUs (AMD EPYC).", "r²SCAN single point with density of states (3 atoms, 3,087 k-points): 16 s on 4 vCPUs (AMD EPYC).", "r²SCAN+SOC single point with density of states (3 atoms, 3,087 k-points): 13 s on 16 vCPUs (AMD EPYC).", "Together these used 19 vCPU-minutes."]}}